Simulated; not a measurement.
{"formula": "ZrV2F8", "space_group": "C2/m", "property": "orbital make-up of the electronic states", "method": {"name": "r²SCAN+U (U = 1 eV on V), with Löwdin's projections of the states", "program": "our DFT code", "known_error": "In our tests on eleven compounds of Cr to Ni, VASP's U, which acts on other orbitals than our DFT code's, gave the d states 1 to 9 points more of the valence edge, in one made the lowest empty state another band's, and moved the d states' centre up by up to 0.4 eV and the anion's p down by up to 0.6 in the five where those were compared, while another choice of orbitals often changes a share by 10 to 60% of itself."}, "notes": ["Our DFT code projects the states on free atoms' orbitals, made orthogonal by Löwdin's method, and our own script averages over energy, so counts and shares are approximate.", "A shell's centre is the mean energy of the middle 80% of its filled states, over all its element's atoms, and its marks are the means around their 10% and 90% points. Its count includes its share of the bonds, so a formally empty shell has one too.", "What a shell has below the lowest energy that is counted, as in the 2s bands of N, O and F, is left out, so its count can be short.", "Energies are from the valence-band top, and states are counted down to −12 eV. A shell may have gaps between its marks, so its centre is a mean and needn't be a level. Weight in a distant band can pull a mark far out, and the centre too.", "The U lowers the filled states of the shell that it acts on and raises the empty ones, so these figures depend on its size.", "The shares of the highest filled and the lowest empty state are means over any states that are degenerate with them. Those within 0.3 eV can differ, since a flatter band nearby can outweigh that state.", "The rest of the states lies in shells that aren't named, such as most elements' outer s, or in no orbital, as between the atoms. Most metals' empty p shells aren't projected on, so their neighbours' counts and shares take in part of that weight.", "The remaining notes are on the crystal's structure and ground state.", "In our tests on five chlorides and bromides, the gap in r²SCAN with a U was up to 1.5 eV too narrow. We have tested no fluoride, whose gap may be several eV too narrow.", "r²SCAN+U can choose the wrong magnetic order, or give one to a crystal that really has none."], "values": {"filled_shells": {"Zr 4d": {"electrons_per_atom": 1.5, "centre_eV": -7.54, "lower_mark_eV": -8.3, "upper_mark_eV": -5.3}, "V 3d": {"electrons_per_atom": 3.4, "centre_eV": -0.83, "lower_mark_eV": -6.6, "upper_mark_eV": -0.1}, "F 2p": {"electrons_per_atom": 5.6, "centre_eV": -6.39, "lower_mark_eV": -7.8, "upper_mark_eV": -5.3}}, "shares_within_0.3_eV_of_the_valence_band_top_percent": {"V 3d": 91, "F 2p": 7, "Zr 4d": 1}, "shares_within_0.3_eV_of_the_conduction_band_bottom_percent": {"Zr 4d": 78, "F 2p": 14, "V 3d": 4, "the rest": 5}, "shares_of_the_highest_filled_state_percent": {"V 3d": 90, "F 2p": 9, "the rest": 1}, "shares_of_the_lowest_empty_state_percent": {"Zr 4d": 76, "F 2p": 14, "V 3d": 3, "the rest": 8}}, "structure": {"cell": {"a": 9.598, "b": 7.115, "c": 4.283, "beta": 93.9}, "sites": [["Zr", "2a", 0, 0, 0], ["V", "4i", 0.3824, 0, 0.737], ["F", "4i", 0.1679, 0, 0.7445], ["F", "4i", 0.4003, 0, 0.2404], ["F", "8j", 0.099, 0.2093, 0.2457]], "relaxed_in": "r²SCAN+U (U = 1 eV on V)", "starting_structure": "a calculated one from the Alexandria database"}, "ground_state": {"method": "r²SCAN+U", "program": "our DFT code", "energy_above_hull_meV_per_atom": 60, "magnetic_order": "antiferromagnetic"}, "run_times": {"this_property": ["Our DFT code, r²SCAN+U single point with density of states (11 atoms, 150 k-points, 1,300-point k-mesh for the density of states, spin-polarised): 62 s on 16 vCPUs (AMD EPYC)."]}}